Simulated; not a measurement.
{"formula": "CuCr2Te4", "space_group": "Fd-3m", "property": "magnetocrystalline anisotropy and orbital moments", "method": {"name": "r²SCAN with spin–orbit coupling, by second variation with a local stand-in for r²SCAN's exchange–correlation kernel in the spins' response", "program": "dft", "known_error": "We haven't tested its orbital moments against measurements."}, "notes": ["Orbital moments are means over a site's atoms, within atomic spheres, in second variation, and positive where parallel to the atom's spin.", "The finest k-mesh has 125 points, with 189 empty bands and a smearing of 0.1 eV.", "The remaining notes are on the crystal's structure and ground state.", "r²SCAN+rVV10 can give a metal moments that are too large, or that the real one lacks, and can choose the wrong order."], "values": {"anisotropy_constant_MJ_per_m3": null, "spin_magnetisation_T": 0.37, "orbital_moments_μB": {"spins along a": {"Cu": 0.009, "Cr": 0.009, "Te": 0.005}}}, "measured": ["Measured: net moment 0.714 μB/atom (roughly).", "Measured: saturation moment per atom 0.704 μB (normal spinel)."], "structure": {"origin_choice": 2, "cell": {"a": 11.141}, "sites": [["Cu", "8a", 0.125, 0.125, 0.125], ["Cr", "16d", 0.5, 0.5, 0.5], ["Te", "32e", 0.2562, 0.2562, 0.2562]], "relaxed_in": "r²SCAN+rVV10", "starting_structure": "a calculated one from the Materials Project"}, "ground_state": {"method": "r²SCAN+rVV10", "program": "dft", "energy_above_hull_meV_per_atom": 0, "magnetic_order": "ferromagnetic"}, "notes_on_the_results": {"notes": ["Spin–orbit coupling is added to the collinear state by second variation. In r²SCAN the spin moments within atomic spheres are Cu −0.11, Cr 3.07, Te −0.15 μB.", "The crystal and its order are cubic, so to second order in the coupling no direction is favoured. The fourth-order constant that is left isn't calculated. In a metal it is usually some hundredths of a MJ/m³, but can be much more where an atom has a large orbital moment."]}, "run_times": {"this_property": ["r²SCAN single point with force-theorem magnetic anisotropy (14 atoms, 5×5×5 k-mesh, spin-polarised): 87 s on 4 vCPUs (AMD EPYC)."]}}